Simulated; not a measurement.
{"formula": "TaO(PO4)", "space_group": "Pnma", "property": "electronic permittivity and Born charges", "method": {"name": "HSE06 perturbation theory, with the ions held, on the structure from r²SCAN", "program": "dft", "known_error": "In our tests of HSE06 on 19 crystals without moments, the electronic permittivity was typically 2% from the measured one, and at worst 35% too low."}, "notes": ["The indices and the reflectance, at normal incidence, hold well below the gap and above the vibrations, and the polarisability is by Clausius and Mossotti's relation. A single permittivity is a mean over directions, and the single index and the reflectance follow from the mean electronic permittivity. The principal indices are listed lowest first, and the birefringence is their spread.", "Tensors have x along a and y in the plane of a and b, and a Born tensor is that of the atom at its site's listed position, with a row for each direction of the field. An element's sites are numbered in the structure's order.", "The values leave out spin–orbit coupling.", "The remaining notes are on the crystal's structure and ground state.", "In a wide-gap oxide of Ti, V, Nb, Ta, Mo or W, the gap in r²SCAN is typically 0 to 15% below the measured edge of absorption, by our tests."], "caution": "Some of these results are doubtful; see the notes after them.", "values": {"electronic_permittivity": 3.18, "refractive_index": 1.78, "principal_refractive_indices": [1.751, 1.778, 1.822], "birefringence": 0.071, "reflectance_below_the_gap": 0.079, "electronic_polarisability_Å3_per_formula_unit": 10.3, "electronic_permittivity_tensor": [[3.06, 0, 0], [0, 3.32, 0], [0, 0, 3.16]], "born_charges_e": [{"site": "Ta", "mean": 7.52, "tensor": [[6.77, 0, 0.19], [0, 8.38, 0], [0.14, 0, 7.41]]}, {"site": "P", "mean": 4.9, "tensor": [[5.23, 0, -0.12], [0, 4.49, 0], [-0.24, 0, 4.97]]}, {"site": "O1", "mean": -2.98, "tensor": [[-1.69, -1.28, -1.15], [-1.68, -4.38, -2.68], [-1.16, -2.06, -2.88]]}, {"site": "O2", "mean": -2.45, "tensor": [[-4.58, 0, 1.4], [0, -1.14, 0], [1.2, 0, -1.63]]}, {"site": "O3", "mean": -2.32, "tensor": [[-2.75, 0, -1.53], [0, -1.13, 0], [-1.87, 0, -3.08]]}, {"site": "O4", "mean": -2.33, "tensor": [[-1.49, -0.74, -0.59], [-0.71, -3.11, -1.47], [-0.61, -1.58, -2.4]]}]}, "structure": {"cell": {"a": 11.329, "b": 5.366, "c": 6.721}, "sites": [["Ta", "4c", 0.0625, 0.25, 0.1684], ["P", "4c", 0.346, 0.25, 0.9724], ["O", "4a", 0, 0, 0], ["O", "4c", 0.215, 0.25, 0.0295], ["O", "4c", 0.4186, 0.25, 0.1647], ["O", "8d", 0.1278, 0.5155, 0.3533]], "relaxed_in": "r²SCAN", "starting_structure": "a calculated one from the Materials Project"}, "ground_state": {"method": "r²SCAN", "program": "dft", "energy_above_hull_meV_per_atom": 0, "magnetic_order": "none"}, "notes_on_the_results": {"notes": ["The structure's stability wasn't tested in HSE06. In r²SCAN a vibration at Γ is imaginary, at 47i cm⁻¹.", "The remaining notes are on the crystal's structure and ground state.", "The crystal's relaxation began in space group P2_1/m with 28 atoms in the primitive cell, and ended within 0.03 Å of the higher symmetry of space group Pnma."]}, "run_times": {"this_property": ["HSE06 single point (28 atoms, 8 k-points): 19 s on 16 vCPUs (AMD EPYC).", "HSE06 DFPT permittivity and Born charges with their ground state (28 atoms, 8 k-points): 7.7 min on 16 vCPUs (AMD EPYC).", "Together these used 2.1 vCPU-hours."]}}